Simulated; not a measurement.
{"formula": "C20H17GeN", "space_group": "P-1", "property": "effective masses", "method": {"name": "r²SCAN+rVV10 without spin–orbit coupling or phonons, as the bare bands' conductivity masses, averaged over each edge's carriers at 300 K", "program": "The DFT code and BoltzTraP2 26.3.1"}, "notes": ["A carrier's mass is the harmonic mean over directions.", "The distance to the next band is the least at one k-point, among the states within 0.1 eV of the edge.", "A density-of-states mass gives the effective density of states at 300 K, and can lie under the conductivity mass where a band isn't parabolic.", "Coordinates of k are in the reciprocal axes of the conventional cell.", "The remaining notes are on the crystal's structure and ground state.", "In a crystal of molecules, the gap in r²SCAN+rVV10 was typically 35 to 45% narrower than by G₀W₀ in our tests."], "caution": "Some of these results are doubtful; see the notes after them.", "structure": {"cell": {"a": 9.23, "b": 9.326, "c": 9.578, "alpha": 92.33, "beta": 108.05, "gamma": 98.17}, "sites": [["N", "2i", 0.1736, 0.1293, 0.0141], ["H", "2i", 0.0262, 0.8, 0.5434], ["H", "2i", 0.0653, 0.0675, 0.676], ["H", "2i", 0.0782, 0.8588, 0.8704], ["H", "2i", 0.0874, 0.6725, 0.1266], ["H", "2i", 0.1336, 0.4233, 0.7514], ["H", "2i", 0.167, 0.9364, 0.179], ["H", "2i", 0.2485, 0.4666, 0.0932], ["H", "2i", 0.3095, 0.6152, 0.5825], ["H", "2i", 0.3224, 0.0419, 0.4332], ["H", "2i", 0.3426, 0.0959, 0.8144], ["H", "2i", 0.3562, 0.921, 0.9909], ["H", "2i", 0.3783, 0.3906, 0.2371], ["H", "2i", 0.3929, 0.8805, 0.6336], ["H", "2i", 0.4136, 0.4888, 0.8691], ["H", "2i", 0.4435, 0.3915, 0.5143], ["H", "2i", 0.4667, 0.7413, 0.2674], ["H", "2i", 0.4722, 0.2617, 0.0114], ["Ge", "2i", 0.135, 0.4163, 0.3009], ["C", "2i", 0.0846, 0.6358, 0.8013], ["C", "2i", 0.0964, 0.2136, 0.5162], ["C", "2i", 0.1498, 0.7763, 0.8685], ["C", "2i", 0.1477, 0.1385, 0.6401], ["C", "2i", 0.1543, 0.7167, 0.2385], ["C", "2i", 0.1813, 0.5328, 0.803], ["C", "2i", 0.1937, 0.6243, 0.3508], ["C", "2i", 0.1995, 0.8665, 0.2675], ["C", "2i", 0.2018, 0.3065, 0.4699], ["C", "2i", 0.212, 0.2412, 0.0826], ["C", "2i", 0.2576, 0.3797, 0.1673], ["C", "2i", 0.2794, 0.6848, 0.4934], ["C", "2i", 0.2861, 0.9253, 0.4097], ["C", "2i", 0.3044, 0.1555, 0.7185], ["C", "2i", 0.3085, 0.8125, 0.9365], ["C", "2i", 0.326, 0.8346, 0.5226], ["C", "2i", 0.3403, 0.5699, 0.8697], ["C", "2i", 0.359, 0.3219, 0.5494], ["C", "2i", 0.4041, 0.7097, 0.9363], ["C", "2i", 0.4107, 0.2469, 0.6731]], "relaxed_in": "r²SCAN+rVV10", "starting_structure": "a measured one from the Crystallography Open Database"}, "values": {"electron_mass_mₑ": 2.6, "electron_masses_by_direction_mₑ": {"at 3° from the normal to the bc plane": 1.4, "at 13° from c": 3.3, "at 14° from the normal to the ac plane": 7.0}, "electron_density_of_states_mass_mₑ": 2.6, "effective_density_of_conduction_states_at_300_K_per_cm3": 1.1e+20, "conduction_bottom_at": "zone-boundary point k = (0, 0.5, −0.5)", "distance_to_the_next_conduction_band_eV": 0.25, "hole_mass_mₑ": 9.4, "hole_masses_by_direction_mₑ": {"at 18° from [10−1]": 4.7, "at 15° from [101]": 12, "at 6° from the normal to the ac plane": 38}, "hole_density_of_states_mass_mₑ": 7.3, "effective_density_of_valence_states_at_300_K_per_cm3": 4.9e+20, "valence_top_at": "zone-boundary point k = (0, 0.5, 0)", "distance_to_the_next_valence_band_eV": 0.01}, "ground_state": {"method": "r²SCAN+rVV10", "program": "dft", "energy_above_hull_meV_per_atom": 196, "magnetic_order": "none"}, "notes_on_the_results": {"on_the_method": {"known_error": "We have no test on crystals of molecules or on bands as narrow as its holes', whose masses depend strongly on the functional, and whose real carriers often hop as small polarons."}}, "run_times": {"this_property": ["r²SCAN+rVV10 single point with band energies, 5 runs (78 atoms, 18 k-points): from 29 s (bands at 42 k-points) to 2.1 min (bands at 320 k-points) on 16 vCPUs, summing to 5.8 min.", "BoltzTraP2, band interpolation and Boltzmann transport (78 atoms, 13 bands, 414 irreducible k-points): 5 s on 4 vCPUs (Intel Xeon).", "Together these used 93 vCPU-minutes."]}}